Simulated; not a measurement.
{"film": "amorphous Ga₂O₃", "defect": "an added water molecule", "series": "Water molecules in amorphous Ga₂O₃, from site to site", "method": "Plane-wave PAW DFT in our DFT code, at the one k-point (¼, ¼, ¼) and at the film's own fixed lattice. r²SCAN found the structures, with the middle of a smooth cutoff at 330 eV in the searches and then at 540 eV. HSE06, DD-PBE0 and HISS are single points at those structures, at 510 eV. DD-PBE0 has 1/ε∞ = 0.307 of exact exchange, by the film's calculated ε∞, and HISS is a double range-separated hybrid. An even number of electrons was relaxed without spin, and then tested for a lower magnetic state in r²SCAN, but not in the hybrids. \"HSE06, relaxed\" is no single point, but has each structure converged again in HSE06. At each charge DFT relaxed starting structures about the site. Where a first round of those gave a form of the wanted sort, with an even number of electrons, a learned potential proposed more. The lowest form of that sort was taken, which needn't be the lowest in the cell. Where hops were searched, it then settled, step by step, into any lower minimum that it reaches with its charge kept, either over less than 0.2 eV or, if that minimum is no hop away, by a way no higher than its lowest hop. The film wasn't annealed about it. Only the neutral molecule was searched, whole or split into two hydroxyls. For those, each H in turn was also tried on every O within 6 Å of the chosen one, so they needn't be neighbours. The first starts lay within about 3.5 Å of the chosen O, and were followed wherever they relaxed to. No dispersion correction was added, which would lower a molecule's energy in the film. Its turning and rattling are treated as harmonic vibrations, which is crude in a wide void. A formation energy counts from the free molecule at rest. The edges are from a 2×2×2 mesh through Γ. Electrons that spread over more than a quarter of the atoms are the band's, and give no value. Atoms' charges and spins, lengths and harmonic wavenumbers are r²SCAN's, the last with all but the defect's own atoms held. A free energy adds the ideal gases, those atoms' modes and an O₂'s spin states, less the chosen O's three modes for each O of the film that those atoms include or replace, and no other change in the film's vibrations or edges. To see whether the glass itself had relaxed, each of r²SCAN's forms was undone and relaxed, which can miss a gain. A form one hop away wasn't, and may include one. It's the end of a hop that was recorded, and others may end lower. In, Ga and Zn count as bonded to O, F or N within 2.65, 2.35 and 2.5 Å, and to Cl within 0.35 more. Two anions are bonded within 2.1 Å, or 2.3 with Cl. A metal's count of O leaves out an added O₂. Its bond to O is broken or made if it passes that length by 0.15 Å on both sides. Coordinates are in Å from the middle of the defect's anions, or from the O that has most of a lone hole, as are a form's distances to the chosen site and to other forms. The film's change leaves out any atom that is added or taken out, with its bonds.", "film's_making": "The film is modelled by 8 cubic, periodic and stoichiometric cells of 180 atoms, with no surface and no hydrogen of their own. A learned potential cooled each from a melt, at 10 K/ps from 1,900 to 700 K, at no pressure. r²SCAN relaxed the cells to zero pressure, though a cube keeps a shear stress of about 1 GPa, and aged them: it put a vacancy (neutral, and +2) or a proton at each O, or a hydride beside each metal atom, relaxed, undid that and relaxed again, and kept any form that was over 0.04 eV lower with no O–O or metal–metal bond. A wider search can still find lower ones. A sputtered or ALD film isn't made so, and its structure may differ.", "known_errors": "At 30 sites of ten such defects in three compositions, r²SCAN's search was repeated with up to twice the starts and other random shakes. Of their 55 forms, 51 kept their energy within 0.05 eV. The other four differed by 0.3 to 0.5 eV (20 to 35% of r²SCAN's mean gap), two each way, so a search can miss a lower form. In cells four times as large, relaxed again in r²SCAN at the lower cutoff and with no new search, 55 formation energies moved by 0.13 eV, and 39 levels by 0.12 (root mean squares; both about 9% of that gap). Those of charged added O, of two holes and of two trapped electrons moved by up to 0.5. At the same structures, 16 r²SCAN levels differed in VASP by 0.04 eV, and 47 formation energies by 0.08 (root mean squares; 3 and 6% of that gap).", "lab_check": "No energy or level of this defect in an amorphous film was compared with a measurement, so those and their trends with composition are unchecked. In crystals, the enthalpies of making Zn(OH)₂, GaOOH and In(OH)₃ from their metals' oxides and water vapour were compared with measured ones, at 298 K and with r²SCAN's harmonic modes. HSE06's were 20% off (0.14 eV for each H₂O; a root mean square), within our bar of 0.2 eV, DD-PBE0's 19%, HISS's 18% and r²SCAN's 6%. HSE06's changes between metals were off by 97% of the measured changes (0.2 eV), which misses our bar of 50%, mostly as it binds GaOOH's water too weakly. The other hybrids' were about as far off, and r²SCAN's by 25%.", "cell": {"atoms": "Ga72 O108", "side_Å": 12.95, "film's_density_g/cm³": 5.26}, "site": "cell 1, site 133, an O that was chosen beside its cell's widest void", "cell's_gap_eV": {"r²SCAN": 2.5, "HSE06": 3.66, "DD-PBE0": 4.97, "HISS": 4.72, "HSE06, relaxed": 3.69}, "charges": [{"charge": "0", "starting_structures": "179", "it_is": "two hydroxyls", "its_anions": [{"atom": "O", "its_metals_(and_how_many_O_each_has)": "Ga at 1.88 Å (4 O), Ga at 1.95 Å (4 O)", "Bader_charge_e": -1.31}, {"atom": "O", "its_metals_(and_how_many_O_each_has)": "Ga at 1.99 Å (5 O), Ga at 2.03 Å (6 O)", "Bader_charge_e": -1.28}], "hydrogen": [{"nearest_O_Å": 0.964, "next_O_Å": 2.32, "between_those_O_Å": 2.66, "nearest_O's_metals": "Ga at 1.99 Å (5 O), Ga at 2.03 Å (6 O)", "other_H_Å": 5.081, "Bader_charge_e": 0.6}, {"nearest_O_Å": 1.004, "next_O_Å": 1.71, "between_those_O_Å": 2.7, "nearest_O's_metals": "Ga at 1.88 Å (4 O), Ga at 1.95 Å (4 O)", "other_H_Å": 5.081, "Bader_charge_e": 0.65}], "from_the_chosen_site_Å": 1.18, "film's_change": {"furthest_move": "Ga by 1.54 Å", "move_over_0.5_Å": "2 Ga and 2 O", "bonds_broken": "5 Ga–O", "bonds_made": "4 Ga–O"}, "atoms_within_3.5_Å_xyz": "O 1.24 -0.36 0.08; Ga -0.44 -0.78 0.95; O -1.22 1.00 0.95; H -0.72 2.05 -0.30; O -1.70 -1.45 -0.33; Ga 2.11 0.44 -1.27; O 0.63 -0.29 2.57; Ga 2.32 -0.22 1.62; O -0.25 2.69 -0.91; O 0.25 -2.69 0.91; H 1.06 -2.66 0.38; O 1.43 2.19 1.42; O 1.14 0.20 -2.87; Ga -0.29 1.94 2.39; Ga -2.63 -0.84 -1.79; O -1.65 -1.34 2.53; O -1.95 0.68 -2.61; Ga 1.49 3.12 -0.15", "its_own_atoms'_wavenumbers_cm⁻¹": [3780, 2983, 1245, 956, 924, 560, 478, 415, 400, 318, 278, 239], "formation_energy_eV": {"r²SCAN": -0.97, "HSE06": -0.65, "DD-PBE0": -0.7, "HISS": -0.74, "HSE06, relaxed": -0.64}, "to_add_for_a_free_energy_eV": {"against": "0.01 bar of H₂O", "100 °C": 0.84}, "lowest_form_of_the_other_sort": {"it_is": "a whole molecule", "its_anions": [{"atom": "O", "its_metals_(and_how_many_O_each_has)": "Ga at 2.18 Å (5 O)", "Bader_charge_e": -1.24}], "hydrogen": [{"nearest_O_Å": 0.965, "next_O_Å": 2.82, "between_those_O_Å": 2.68, "nearest_O's_metals": "Ga at 2.18 Å (5 O)", "other_H_Å": 1.581, "Bader_charge_e": 0.6}, {"nearest_O_Å": 1.011, "next_O_Å": 1.59, "between_those_O_Å": 2.58, "nearest_O's_metals": "Ga at 2.18 Å (5 O)", "other_H_Å": 1.581, "Bader_charge_e": 0.64}], "from_the_chosen_site_Å": 2.57, "film's_change": {"furthest_move": "O by 0.22 Å"}, "atoms_within_3.5_Å_xyz": "O 0.00 0.00 0.00; H 0.08 -0.22 -0.94; H 0.91 0.33 0.29; Ga -0.50 -1.68 1.29; O 2.12 0.92 1.14; O -0.11 -0.29 2.64; O -2.05 -1.68 0.25; Ga -1.33 2.31 0.19; O 0.38 2.57 -0.67; O 1.06 -2.47 0.50; O -2.35 1.34 -1.06; Ga -2.99 -0.37 -0.53; O -0.18 2.62 1.80; O -2.37 1.42 1.73; Ga 1.52 2.82 0.83; Ga 1.78 -0.05 2.86; Ga -0.96 1.35 2.95", "its_own_atoms'_wavenumbers_cm⁻¹": [3777, 2828, 1650, 1061, 663, 545, 329, 268, 180], "formation_energy_eV": {"r²SCAN": -0.57, "HSE06": -0.25, "DD-PBE0": -0.27, "HISS": -0.28, "HSE06, relaxed": -0.25}, "to_add_for_a_free_energy_eV": {"against": "0.01 bar of H₂O", "100 °C": 0.84}}}], "two_hydroxyls_over_the_whole_molecule_eV": {"r²SCAN": -0.4, "HSE06": -0.4, "DD-PBE0": -0.43, "HISS": -0.45, "HSE06, relaxed": -0.39}, "notes": ["At charge 0, the film doesn't go back once the defect is undone, but in r²SCAN stays 0.09 eV over where it began."], "note_on_the_runs": "A run of rough relaxations has up to four, with the time of all and the steps of the longest.", "run_times": ["rough r²SCAN relaxations of a search, in our DFT code, 48 runs (180 to 183 atoms): 71 to 3,003 s each on 4 vCPUs (AMD EPYC, Intel Xeon).", "relaxations with a learned potential, and not DFT (183 atoms): 6 s on one shared H100.", "r²SCAN relaxation and single point, in our DFT code, 3 runs (180 to 183 atoms): 210 to 497 s each on 8 vCPUs (AMD EPYC, Intel Xeon).", "single points in HSE06, DD-PBE0, HISS, with the search for lower states, in our DFT code, 2 runs (183 atoms): 39 to 50 s each on one H100.", "HSE06 relaxation and single point, in our DFT code, 2 runs (183 atoms): 26 to 32 s each on one H100.", "r²SCAN force constants by finite differences, in our DFT code, 3 runs (180 to 183 atoms): 317 to 1,918 s each on 8 vCPUs (AMD EPYC, Intel Xeon).", "the molecule H₂O in each method, with its modes, in our DFT code (3 atoms): 365 s on 8 vCPUs (Intel Xeon).", "rough r²SCAN relaxations of a search, in our DFT code (180 atoms): 8 s on one H200.", "r²SCAN relaxation and single point, in our DFT code (180 atoms): 22 s on one H200.", "single points in HSE06, DD-PBE0, HISS, with the search for lower states, in our DFT code (180 atoms): 41 s on one H200.", "HSE06 relaxation and single point, in our DFT code (180 atoms): 21 s on one H200.", "single points in r²SCAN, HSE06, DD-PBE0, HISS, with the search for lower states, in our DFT code (180 atoms): 126 s on one H200.", "single points in HSE06, with the search for lower states, in our DFT code (180 atoms): 99 s on one H200."]}